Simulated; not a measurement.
{"formula": "Sr2ZnWO6", "space_group": "Fm-3m", "property": "infrared spectrum", "method": {"name": "r²SCAN, from the harmonic vibrations at Γ and the Born charges", "program": "dft", "known_error": "In our tests of r²SCAN on 200 measured infrared and Raman lines of 41 crystals, half of the frequencies were within 1.6% and nine in ten within 7%, soft ones worst, but no intensity was compared with a measurement."}, "notes": ["By symmetry, the optical modes are A1g + Eg + 2T2g, seen in Raman spectra alone; 4T1u, seen in infrared spectra alone; and T1g + T2u, seen in neither.", "Only a few kinds of bond are examined in naming a mode's motion, so it may also stretch others.", "The lines are at their harmonic, transverse frequencies, and a negative one is imaginary. Stability away from Γ wasn't calculated. Intensities are areas, averaged over directions and for a mole of the formula as it's written. A relative one has the largest as 100, and is null where symmetry forbids the line. Only the main shares of the kinetic energy are given.", "The values leave out spin–orbit coupling.", "The remaining notes are on the crystal's structure and ground state.", "A real form can lie above another if it is made at high pressure or temperature. DFT can also misrank two forms, as r²SCAN puts rutile above anatase, and hcp Co above bcc.", "In a wide-gap oxide of Ti, V, Nb, Ta, Mo or W, the gap in r²SCAN is typically 0 to 15% below the measured edge of absorption, by our tests.", "With spin–orbit coupling a gap in r²SCAN is usually too narrow, so it needn't be nearer the real one than the gap without."], "caution": "Some of these results are doubtful; see the notes after them.", "structure": {"cell": {"a": 7.944}, "sites": [["Sr", "8c", 0.25, 0.25, 0.25], ["Zn", "4a", 0, 0, 0], ["W", "4b", 0.5, 0.5, 0.5], ["O", "24e", 0.2594, 0, 0]], "relaxed_in": "r²SCAN", "starting_structure": "a calculated one from the Materials Project"}, "values": {"infrared_active_lines": 4, "strongest_line_cm-1": null, "as_calculated_for_the_unstable_structure": {"strongest_line_cm-1": 641, "its_intensity_km_per_mol": 3982, "total_intensity_km_per_mol": 10247, "highest_polar_longitudinal_frequency_cm-1": 774, "lines": [{"frequency_cm-1": -133, "symmetry": "T1g", "relative_intensity": null, "raman_active": false, "kinetic_energy": "O 100%"}, {"frequency_cm-1": 100, "symmetry": "T1u", "relative_intensity": 46, "raman_active": false, "kinetic_energy": "Sr 61%, O 24%"}, {"frequency_cm-1": 116, "symmetry": "T2g", "relative_intensity": null, "raman_active": true, "kinetic_energy": "Sr 99%"}, {"frequency_cm-1": 190, "symmetry": "T1u", "relative_intensity": 55, "raman_active": false, "kinetic_energy": "Zn 74%, O 22%"}, {"frequency_cm-1": 200, "symmetry": "T2u", "relative_intensity": null, "raman_active": false, "kinetic_energy": "O 100%"}, {"frequency_cm-1": 285, "symmetry": "T1u", "relative_intensity": 56, "raman_active": false, "kinetic_energy": "W 48%, O 38%"}, {"frequency_cm-1": 434, "symmetry": "T2g", "relative_intensity": null, "raman_active": true, "kinetic_energy": "O 99%"}, {"frequency_cm-1": 600, "symmetry": "Eg", "relative_intensity": null, "raman_active": true, "kinetic_energy": "O 100%", "motion": "stretches W–O"}, {"frequency_cm-1": 641, "symmetry": "T1u", "relative_intensity": 100, "raman_active": false, "kinetic_energy": "O 97%", "motion": "stretches W–O"}, {"frequency_cm-1": 873, "symmetry": "A1g", "relative_intensity": null, "raman_active": true, "kinetic_energy": "O 100%", "motion": "stretches W–O"}]}}, "ground_state": {"method": "r²SCAN", "program": "dft", "energy_above_hull_meV_per_atom": 12, "magnetic_order": "none"}, "notes_on_the_results": {"notes": ["No line or strength counts as a value, since the structure is unstable.", "The Born charges, as means over directions and each element's atoms, are 2.58 for Sr, 3.06 for Zn, 7.21 for W and −2.57 for O. A line's dipole needn't follow from the mean Born charges, since their principal values run from −4.11 to −1.80 for O. A flat surface's strongest phonon polariton, at which the permittivity is −1, lies at 745 cm⁻¹.", "An imaginary frequency means that in r²SCAN the crystal would distort along that vibration. Moving the atoms along the vibration at 133i cm⁻¹ would lower the space group to I4/m, R-3 or C2/m, or further, depending on how its components are combined.", "The remaining notes are on the crystal's structure and ground state.", "The crystal lies 12 meV per atom above another structure of this formula, a measured one (COD 1563083) in space group P2_1/c."]}, "run_times": {"this_property": ["r²SCAN DFPT Γ-point phonons, permittivity and Born charges with their ground state (10 atoms, 4×4×4 k-mesh, further k-points of its own for the field's response): 38 s on 4 vCPUs (AMD EPYC)."]}}